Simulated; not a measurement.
{"formula": "Li3TlPa2Se6", "space_group": "C2/m", "property": "orbital make-up of the electronic states", "method": {"name": "r²SCAN+rVV10, with Löwdin's projections of the states", "program": "our DFT code", "known_error": "In our tests on 61 crystals, our DFT code and VASP agreed within 0.05 eV on a centre and 1 point on a share nine times in ten, but another choice of orbitals often changes a share by 10 to 60% of itself, and typically moves a centre by 0.1 eV, or by 0.3 for an early metal's d and 0.7 for a metal's p."}, "notes": ["Our DFT code projects the states on free atoms' orbitals, made orthogonal by Löwdin's method, and our own script averages over energy, so counts and shares are approximate.", "A shell's centre is the mean energy of the middle 80% of its filled states, over all its element's atoms, and its marks are the means around their 10% and 90% points. Its count includes its share of the bonds, so a formally empty shell has one too.", "Energies are from the valence-band top, and states are counted down to −12 eV, or −17 for Tl 6s, Tl 6p, Pa 6d and Se 4p. A shell may have gaps between its marks, so its centre is a mean and needn't be a level. Weight in a distant band can pull a mark far out, and the centre too.", "In reality the 5f states of Pa are much changed by spin–orbit coupling and by correlation, which are left out, so their figures are only a rough guide.", "The shares of the highest filled and the lowest empty state are means over any states that are degenerate with them. Those within 0.3 eV can differ, since a flatter band nearby can outweigh that state.", "The rest of the states lies in shells that aren't named, such as most elements' outer s, or in no orbital, as between the atoms. Most metals' empty p shells aren't projected on, so their neighbours' counts and shares take in part of that weight.", "The d shell of Pa is wide enough to take in part of the neighbours' states, so its weight in the filled states can be too high.", "These states are calculated without spin–orbit coupling, which would split Se 4p and Tl 6p.", "The remaining notes are on the crystal's structure and ground state.", "Few compounds of Pa have been made, so a missing competing phase is likelier than usual.", "A partly filled 5f shell has several states in r²SCAN, and a calculation can end in one that is up to 0.1 eV per atom above the lowest, with another gap and another ranking of the magnetic orders.", "r²SCAN puts the filled 5f levels of protactinium too high and the empty ones too low, so the real gap may be much wider than r²SCAN's.", "With spin–orbit coupling a gap in r²SCAN+rVV10 is usually too narrow, so it needn't be nearer the real one than the gap without.", "r²SCAN+rVV10 can choose the wrong magnetic order, or give one to a crystal that really has none."], "caution": "The crystal's structure or ground state is in some doubt; see the notes after the results.", "structure": {"cell": {"a": 17.077, "b": 4.197, "c": 8.738, "beta": 98.75}, "sites": [["Li", "2a", 0, 0, 0], ["Li", "4i", 0.3453, 0, 0.7191], ["Tl", "2c", 0, 0, 0.5], ["Pa", "4i", 0.3377, 0, 0.1696], ["Se", "4i", 0.1649, 0, 0.0694], ["Se", "4i", 0.1874, 0, 0.6245], ["Se", "4i", 0.4988, 0, 0.2184]], "relaxed_in": "r²SCAN+rVV10", "starting_structure": "a calculated one from the Alexandria database"}, "values": {"filled_shells": {"Tl 6s": {"electrons_per_atom": 1.9, "centre_eV": -4.6, "lower_mark_eV": -6.1, "upper_mark_eV": -1.0}, "Tl 6p": {"electrons_per_atom": 1.0, "centre_eV": null, "lower_mark_eV": null, "upper_mark_eV": -2.1}, "Pa 6d": {"electrons_per_atom": 2.4, "centre_eV": null, "lower_mark_eV": null, "upper_mark_eV": -2.1}, "Pa 5f": {"electrons_per_atom": 1.8, "centre_eV": -1.02, "lower_mark_eV": -3.1, "upper_mark_eV": 0.0}, "Se 4p": {"electrons_per_atom": 4.6, "centre_eV": -3.04, "lower_mark_eV": -4.5, "upper_mark_eV": -1.8}}, "shares_within_0.3_eV_of_the_valence_band_top_percent": {"Pa 5f": 97, "Se 4p": 1, "Pa 6d": 1}, "shares_within_0.3_eV_of_the_conduction_band_bottom_percent": {"Pa 5f": 76, "Pa 6d": 15, "Se 4p": 4, "Tl 6p": 1, "the rest": 4}, "shares_of_the_highest_filled_state_percent": {"Pa 5f": 97, "Se 4p": 1, "Pa 6d": 1}, "shares_of_the_lowest_empty_state_percent": {"Pa 5f": 79, "Pa 6d": 13, "Se 4p": 3, "Tl 6p": 2, "the rest": 3}}, "ground_state": {"method": "r²SCAN+rVV10", "program": "our DFT code", "energy_above_hull_meV_per_atom": 74, "magnetic_order": "antiferromagnetic"}, "notes_on_the_results": {"notes": ["Part of Tl 6p lies far down, among the s bands, which pull its lower mark down to −12.7 eV, and can pull its centre too, which comes out at −4.41 eV, so neither is given as a value.", "Part of Pa 6d lies far down, among the s bands, which pull its lower mark down to −13.2 eV, and can pull its centre too, which comes out at −4.73 eV, so neither is given as a value.", "The remaining notes are on the crystal's structure and ground state.", "The ground state's moments on protactinium are the spins alone, without the orbital moments that spin–orbit coupling brings. The real moments on protactinium, and their order, may be quite different, or they may vanish.", "The ground state's band edges weren't searched for again with spin–orbit coupling, so its gap with that may be too wide."]}, "run_times": {"this_property": ["Our DFT code, r²SCAN+rVV10 single point with density of states (24 atoms, 4×4×4 k-mesh, 392-point k-mesh for the density of states, spin-polarised): 6.7 min on 16 vCPUs (Intel Xeon)."]}}